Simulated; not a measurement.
{"formula": "Co2Zn2B", "space_group": "P4/mbm", "property": "orbital make-up of the electronic states", "method": {"name": "r²SCAN, with Löwdin's projections of the states", "program": "our DFT code", "known_error": "In our tests on 61 crystals, our DFT code and VASP agreed within 0.05 eV on a centre and 1 point on a share nine times in ten, but another choice of orbitals often changes a share by 10 to 60% of itself, and typically moves a centre by 0.1 eV, or by 0.3 for an early metal's d and 0.7 for a metal's p."}, "notes": ["Our DFT code projects the states on free atoms' orbitals, made orthogonal by Löwdin's method, and our own script averages over energy, so counts and shares are approximate.", "A shell's centre is the mean energy of the middle 80% of its filled states, over all its element's atoms, and its marks are the means around their 10% and 90% points. Its count includes its share of the bonds, so a formally empty shell has one too.", "In our tests against measurement (in arXiv:1505.05245 and arXiv:2007.11150), r²SCAN put the d states of Zn and Cd 1.6 to 3.2 eV too high.", "Energies are from the Fermi level, and states are counted down to −12 eV, or −17 for Zn 3d and B 2p. A shell may have gaps between its marks, so its centre is a mean and needn't be a level. Weight in a distant band can pull a mark far out, and the centre too.", "Densities of states are of both spins, and are converged to about 5%, except beside narrow peaks and in dips. Those at the Fermi level are averaged over about 0.1 eV, so beside a steep edge they take in its tail.", "The rest of the states lies in shells that aren't named, such as most elements' outer s, or in no orbital, as between the atoms. Most metals' empty p shells aren't projected on, so their neighbours' counts and shares take in part of that weight.", "The remaining notes are on the crystal's structure and ground state.", "r²SCAN puts the magnetic metals Cr, Fe and Co too low in energy beside many of their compounds, so one that has been made can seem unstable, most of all where that element is among its competing phases.", "r²SCAN can give a metal moments that are too large, or that the real one lacks, and can choose the wrong order."], "values": {"filled_shells": {"Co 3d": {"electrons_per_atom": 8.0, "centre_eV": -2.17, "lower_mark_eV": -4.3, "upper_mark_eV": -0.7}, "Zn 3d": {"electrons_per_atom": 10.0, "centre_eV": -7.46, "lower_mark_eV": -8.1, "upper_mark_eV": -6.7}, "B 2p": {"electrons_per_atom": 2.9, "centre_eV": -3.96, "lower_mark_eV": -7.4, "upper_mark_eV": -1.6}}, "states_at_the_fermi_level_per_eV_per_atom": 0.11, "mean_states_per_eV_per_atom_in_ranges_from_the_fermi_level": {"−1.5 to 0 eV": 0.85, "−0.3 to 0 eV": 0.16, "0 to 0.3 eV": 0.09, "0 to 1.5 eV": 0.35}, "shares_at_the_fermi_level_percent": {"Co 3d": 79, "B 2p": 2, "Zn 3d": 1, "the rest": 18}, "states_at_the_fermi_level_per_eV_per_atom_of_its_element": {"Co 3d": 0.21, "Zn 3d": 0.002, "B 2p": 0.013}}, "structure": {"cell": {"a": 5.226, "c": 4.035}, "sites": [["Co", "4g", 0.1537, 0.6537, 0], ["Zn", "4h", 0.3345, 0.8345, 0.5], ["B", "2a", 0, 0, 0]], "relaxed_in": "r²SCAN", "starting_structure": "a calculated one from the Alexandria database"}, "ground_state": {"method": "r²SCAN", "program": "our DFT code", "energy_above_hull_meV_per_atom": 105, "magnetic_order": "antiferromagnetic"}, "notes_on_the_results": {"notes": ["Within 1.5 eV of the Fermi level the density of states, per eV and atom and averaged over about 0.1 eV, is highest (1.66) at −0.95 eV. It stays above half of that from −1.13 to −0.38 eV. Within 1.5 eV of the Fermi level it is lowest (0.078) at +0.10 eV."]}, "run_times": {"this_property": ["Our DFT code, r²SCAN single point with density of states (20 atoms, 245 k-points, 1,352-point k-mesh for the density of states, spin-polarised): 24 s on 16 vCPUs (AMD EPYC)."]}}